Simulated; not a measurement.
{"formula": "SrRuO3", "space_group": "P6_3mc", "property": "lattice thermal conductivity", "of": {"temperature_K": 300}, "method": {"name": "harmonic phonons by finite displacements in r²SCAN", "program": "Our DFT code for the forces and phonopy 4.13 for the interpolation, with our own scripts for the force constants and sums", "known_error": "In our tests of r²SCAN, 11 of 136 crystals with a measured structure had an imaginary mode, and in 7 crystals whose lowest mode was at 20i to 73i cm⁻¹, VASP's lay within 9 cm⁻¹ of it."}, "notes": ["Its magnetic state has less symmetry than its space group, as has any distortion that comes with it, which can split modes, and where it makes two kinds of one named point, the softer is listed.", "The remaining notes are on the crystal's structure and ground state.", "r²SCAN can choose the wrong magnetic order, or give one to a crystal that really has none."], "caution": "Some of these results are doubtful; see the notes after them.", "values": {"conductivity_W_per_m_K": null}, "structure": {"cell": {"a": 5.564, "c": 5.112}, "sites": [["Sr", "2b", "1/3", "2/3", 0], ["Ru", "2a", 0, 0, 0.1319], ["O", "6c", 0.1584, 0.8416, 0.3783]], "relaxed_in": "r²SCAN", "starting_structure": "a calculated one from the Alexandria database"}, "ground_state": {"method": "r²SCAN", "program": "our DFT code", "energy_above_hull_meV_per_atom": 95, "magnetic_order": "antiferromagnetic"}, "notes_on_the_results": {"notes": ["No conductivity was calculated, since the Boltzmann equation needs every phonon to be real.", "With so small a gap the electrons are smeared by 0.15 eV, as a metal's are, which can put some of them across it.", "There are imaginary modes at 3 of the 4 wavevectors that were calculated. The lowest calculated mode is 157i cm⁻¹ at M. It has 96% of its kinetic energy on O, and moves the atoms mostly along c. O moves furthest. So the crystal would distort at 0 K, unless zero-point motion prevents it. Heat can make such a structure stable, which harmonic phonons can't show.", "The remaining notes are on the crystal's structure and ground state.", "The crystal lies 95 meV per atom above another structure of this formula, one from the Materials Project in space group Pnma.", "The pattern of the opposed spins is in doubt, since the order that was lowest in rougher runs seems to lack a change of structure by which the ground state gained.", "In its magnetic order, a distortion shifts atoms by up to 0.07 Å, which is averaged out in the structure that is given.", "Without a U, the gap in r²SCAN of a compound with moments on an open d shell can be several times too narrow.", "The ground state leaves out spin–orbit coupling, which is strong on Ru, and can change or remove the moments, and with them the order and any gap."]}, "run_times": {"this_property": ["Our DFT code, r²SCAN single point, 61 runs (spin-polarised): from 30 s (20 atoms, 288 k-points) to 5.0 min (40 atoms, 144 k-points) on 16 vCPUs, summing to 2.0 h.", "phonopy, phonon spectrum and thermal properties from given force constants (10 atoms): 2 s on 4 vCPUs (Intel Xeon).", "phonopy, phonon density of states from given force constants (10 atoms): 1 s on 4 vCPUs (Intel Xeon).", "Together these used 32 vCPU-hours."]}}